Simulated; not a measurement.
{"defect": "a vacancy of O", "passivant": "H", "place": "1.2 Å into the amorphous ZrO₂ from interface 1, amorphous ZrO₂ under amorphous SiO₂", "stack": "amorphous ZrO₂ on amorphous SiO₂", "series": ["the passivants of one O vacancy (at O222, a vacancy of O) in a stack of amorphous ZrO₂ on amorphous SiO₂, by the passivant", "H, at the vacancy that O222 leaves in a stack of amorphous HfO₂ on amorphous SiO₂, and in stacks of the same bonding, by the share of Zr among Hf and Zr"], "model": "The clean cell has 225 atoms and is 11.0 × 11.0 Å in the plane. It repeats 12 Å of amorphous ZrO₂ and 12 Å of amorphous SiO₂, with no vacuum. The periodic stack has 12 Å of amorphous ZrO₂ and 12 Å of amorphous SiO₂, with two abrupt interfaces and no hydrogen. Both glasses were melted and quenched together, with walls to keep their cations from mixing, on the learned potential NEP89, and then annealed on the learned potential PET-MAD, while a restraint kept the layers from polarising along the normal. This one was chosen from 12 that r²SCAN relaxed, by their energies, gaps, built-in fields and odd coordinations. It was made with Hf, of which Zr then replaced all. r²SCAN aged it by keeping whichever of 483 local disturbances lowered it, and relaxed its atoms and its period at a fixed area. It is one model of many possible local structures.", "method": "Plane-wave PAW DFT in our DFT code, with waves that fade out about a cutoff of 510 eV and end at 561, the one k-point (¼, ¼, ¼) and 0.01 eV of Gaussian smearing. The meta-GGA r²SCAN and the screened hybrid HSE06 each relaxed all the atoms, at a fixed lattice. The learned potential PET-MAD, which knows no charge, relaxed 34 starts of the bare defect and 44 with the passivant, and proposed their forms. Rough neutral single points, and then the relaxed states' orbitals, suggested which charges could be stable with the Fermi level between about -0.8 and 6.7 eV on HSE06's scale below. No charge past ±4 was tried, nor past ±2 in a cell that differs from the clean one only by an O atom or an added H. r²SCAN relaxed the likeliest forms, and any that were built by rule, with the charge +2, +1 or 0 when bare and +3, +2, +1 or 0 with the passivant. In each charge that the bare defect or the passivated one held, it also relaxed any new form among the lowest two that another learned potential found from those forms and 32 or more distortions. For the bare and the passivated defect that search had two rounds, whose starts and forms are counted together, repeats included. The second had more and other distortions, and handed up to twice as many forms to r²SCAN. In the end, in the model of the images, one Gaussian and its dipole were replaced, unless that gave a lower energy, by three Gaussian charges of either sign, at the defect's centre and 4 Å above and below it, which add up to its own and are fitted to the far atoms' potential. The forms were then ranked again. HSE06 relaxed the lowest of them, and further starts. Each charge's lowest state was then solved again with a free spin and a search for lower electronic states. A charge counts only if it stays at the defect, and its periodic images are removed by this study's own solution of Komsa and Pasquarello's model for layered dielectrics. The single points are only of the charges that HSE06 holds. So small a cell can't show a shallow level. A layer's band edges are calculated apart, in the same functional on a k-mesh, and lined up by the potential at its inner atoms. They are the bulk material's, and lack a thin layer's confinement, though a monolayer's are those of the lone sheet. A crystal's have r²SCAN's shift from spin–orbit coupling, which nothing else has, and a glass's lie in the tails of its bands. No energy has vibrations or temperature.", "known_errors": "Against 10 measured activation energies of H₂'s reaction with dangling bonds and of the H's loss, with zero-point terms, HSE06 was 0.35 eV off on average (16% of their size). That missed our marks, but beat predicting no change between like cases. The others' mean misses were: HISS 0.36 eV (17%), r²SCAN 0.39 eV (18%). At the Si and Ge of a channel, its barriers counted from H₂ in the gas were on average 0.33 eV too low (21%), and its energies to free an H atom 0.48 eV too high (18%). Some of the measured barriers count from H₂ dissolved in the oxide, which could move that first error by 0.1 eV (6%) either way. Those are all in Si, SiGe, SiC or SiO₂, and no other material's, passivant's or step's energy was checked. r²SCAN's anharmonic X–H stretches were on average 2.6% from 12 measured ones, some of them on free surfaces. That failed our check, as it did no better between like cases than predicting no change. Against 10 measured levels of dangling bonds at Si and SiC under SiO₂, HSE06 was 0.58 eV off on average (28% of the gap). That failed our check, as it did no better between like cases than predicting no change. On Si its +1/0 levels were on average 0.31 eV too low (28%), and its 0/−1 levels 0.13 eV too high (12%). On SiC those of a C adatom over a second-layer C, which may not be the measured centre, were 2.01 eV too high (62%). Against 46 measured levels of main-group defects in bulk crystals, placed in the middle of such stacks' channels, HSE06 gave a value for 43, and was 0.13 eV off on average (7% of the gap). That missed our marks, but beat predicting no change between like cases. Against 24 measured levels of transition metals placed likewise, HSE06 was 0.18 eV off on average (13% of the gap). That passed our check. Against 9 measured levels in insulators, which are less surely assigned, HSE06 gave a value for 7, and was 0.54 eV off on average (8% of the insulator's calculated gap), mostly too low. That missed our marks, but beat predicting no change between like cases. Against 36 measured valence offsets at insulators, HSE06 was 0.73 eV off on average (36% of their size), mostly too low. That missed our marks, but beat predicting no change between like cases. HSE06's isotropic hyperfine couplings were a median of 22% from 9 measured ones. That missed our marks, but beat predicting no change between like cases. A 4×4 k-mesh moved r²SCAN's formation energies of seven defects by up to 0.03 eV (about 1%) in a stack on Si that is 12 Å wide, and a Si vacancy's by 0.18 eV (about 5%) in one of 11 Å. The search for forms had one round unless the method says two, and it can miss a lower one, above all in a glass. After one round, a harder search put some charge over 0.1 eV lower in r²SCAN in 18 of 70 random defects, by 0.55 eV on average (19% of those formation energies) and up to 1.3. After two, a third round did so in 8 of 50 others, by 0.47 eV on average (23% of those formation energies) and up to 1.0. A state with fewer than two unpaired electrons had our DFT code's light search for lower electronic states, and its standard one lowered none of 180 such states. In 139 defects, VASP's r²SCAN levels on the same structures differed by 0.02 eV on average (0.8% of the first layer's HSE06 gap). In 73 cases drawn at random, a wider search from another seed found a passivated form over 0.1 eV lower in r²SCAN for 21, by up to 3.44 eV (74% of its binding energy). In 69 cases, VASP's r²SCAN binding energy on the same structures differed by 0.03 eV on average (0.5%).", "notes": ["In HSE06's charge +3 the passivant has left the vacancy's neighbours, and bonds only to O50. The vacancy has itself moved or spread, so that charge's energies and levels include a rearrangement, which the bare defect's may lack. ", "In HSE06's charge +2 the passivant has left the vacancy's neighbours, and bonds only to O50. The vacancy has itself moved or spread, so that charge's energies and levels include a rearrangement, which the bare defect's may lack. ", "The lone interstitial: In HSE06's charge +1 it brings the new bond O119–H226. In HSE06's charge −1 it brings the new bonds Zr1–H226, Zr23–H226 and Zr33–H226.", "Where a charge has rebonded, that goes into its binding and reaction energies too.", "Bare: In HSE06's charge +2 every held start rebonded, so that the defect left the site at which it was made, or spread into the glass. A level to a charge that stayed includes that rearrangement, which needn't be undone when the carrier returns.", "Bare: No vacancy was annealed. An ionic glass can close up around an ionised one, so charge +2 may reach lower forms, which would raise its levels. In two bulk cells of amorphous IGZO, anneals gained 0.5 to 0.9 eV, though much of that may have been the glass's own ageing.", "Bare: A level within about 1 eV of an edge of amorphous ZrO₂ may be that of a carrier which the glass traps by itself, beside the defect.", "Bare: At a level outside the gap of amorphous ZrO₂, one of the two charges would in time give its carrier to those bands. It stays at the defect here, since this thin cell's gap is wider or its own atoms hold it.", "With the passivant: In HSE06 these atoms have left their sites in the clean stack, by up to 2.0 Å: in charge +3, O44, O72 and O80; in charge +2, O80. The energies and levels of such a charge include that rearrangement.", "With the passivant: In HSE06's charge +3 and +2 the stack has rebonded well beyond the defect, and an atom over 5 Å away has moved by over 1 Å. Its energy and levels include that rearrangement.", "The interstitial H that some binding energies count from isn't at the named place in every charge. In HSE06 its charge −1 lies 3.1 Å into the amorphous ZrO₂."], "conventions": "Edges, levels and orbitals count from each functional's own valence edge of amorphous ZrO₂, where that layer comes nearest to the bare defect, though a lone interstitial inside that layer counts from the edge at its own place. A built-in field makes that edge vary with depth, which moves any energy that changes the charge. A binding energy is what it takes to remove the passivant, and a reaction energy is negative where passivation gives energy off. An energy at an edge or at mid-gap has the Fermi level there in amorphous ZrO₂, and each defect in its lowest held charge. Atoms keep their numbers in the clean stack, added ones follow those, and z runs across the layers. Each near atom is at its periodic image nearest the defect, so a bond may cross the cell's edge. An IAO charge is an atom's charge in our DFT code's intrinsic atomic orbitals.", "band_edges_eV": {"HSE06": {"amorphous ZrO₂": {"valence": 0.0, "conduction": 5.06}, "amorphous SiO₂": {"valence": -0.76, "conduction": 6.71}}, "HISS": {"amorphous ZrO₂": {"valence": 0.0, "conduction": 5.85}, "amorphous SiO₂": {"valence": -0.87, "conduction": 7.67}}, "TASK": {"amorphous ZrO₂": {"valence": 0.0, "conduction": 4.67}, "amorphous SiO₂": {"valence": -0.76, "conduction": 7.74}}, "r²SCAN": {"amorphous ZrO₂": {"valence": 0.0, "conduction": 3.99}, "amorphous SiO₂": {"valence": -0.64, "conduction": 5.73}}}, "binding_energy_eV": {"against a free H atom": {"with both in charge +2": {"HSE06": 0.94, "HISS": 0.85, "r²SCAN": 0.95}, "with both in charge +1": {"HSE06": 3.46, "HISS": 3.56, "r²SCAN": 3.5}, "at the valence edge": {"HSE06": 5.84, "HISS": 6.37, "r²SCAN": 5.13}, "at mid-gap": {"HSE06": 3.31, "HISS": 3.44, "r²SCAN": 3.13}, "at the conduction edge": {"HSE06": 2.12, "HISS": 2.04, "r²SCAN": 2.53}}, "against interstitial H, as found at one place 4.6 Å into the amorphous ZrO₂": {"at the valence edge, where HSE06 gives that the charge +1": {"HSE06": -0.08, "r²SCAN": -0.12}, "at mid-gap, where HSE06 gives that the charge +1": {"HSE06": -0.08, "r²SCAN": -0.12}, "at the conduction edge, where HSE06 gives that the charge −1": {"HSE06": -0.94, "r²SCAN": -0.36}}}, "reaction_energy_at_mid-gap_eV": {"exchanging atoms with H₂ molecules": {"HSE06": -1.05, "HISS": -1.18, "r²SCAN": -0.8}}, "effect on the gap of amorphous ZrO₂": {"bare, it has a deep level in the gap, with a charge that has rebonded; with the passivant, it has a deep level in the gap, but in charge +3 the passivant has left the vacancy": ["HSE06", "HISS", "TASK", "r²SCAN"]}, "lowest_held_charges_as_the_Fermi_level_rises_through_that_gap": {"bare": {"HSE06": ["+2", "0"], "HISS": ["+2", "0"], "TASK": ["+2", "0"], "r²SCAN": ["+2", "0"]}, "passivated": {"HSE06": ["+3", "+1"], "HISS": ["+3", "+1"], "TASK": ["+3", "+1"], "r²SCAN": ["+3", "+1"]}}, "charge_transition_levels_eV": {"bare": {"+2/+1, which are never the lowest together in HSE06": {"HSE06": 5.07, "HISS": 5.65, "TASK": 4.78, "r²SCAN": 4.38}, "+2/0": {"HSE06": 4.4, "HISS": 4.99, "TASK": 4.07, "r²SCAN": 3.7}, "+1/0, which are never the lowest together in HSE06": {"HSE06": 3.73, "HISS": 4.33, "TASK": 3.36, "r²SCAN": 3.02}}, "passivated": {"+3/+2, which are never the lowest together in HSE06": {"HSE06": 4.91, "HISS": 5.52, "TASK": 4.6, "r²SCAN": 4.19}, "+3/+1": {"HSE06": 3.73, "HISS": 4.23, "TASK": 3.33, "r²SCAN": 3.0}, "+2/+1, which are never the lowest together in HSE06": {"HSE06": 2.55, "HISS": 2.94, "TASK": 2.07, "r²SCAN": 1.82}}}, "agreement_of_the_functionals": {"spread_of_the_binding_energy_at_mid-gap": "0.31 eV, or 9% of HSE06's binding energy", "all_give_the_reaction_with_the_elements_one_sign": true}, "bare_at_mid-gap_in_HSE06": [{"charge": "+2", "net_spin_moment_mu_B": 0, "atoms": [{"atom": "Zr24", "bonds_angstrom": {"O162": 1.975, "O72": 1.992, "O80": 2.065, "O191": 2.114, "O195": 2.192, "O161": 2.528}, "iao_charge": 1.68, "iao_charge_in_the_clean_stack": 1.67}, {"atom": "Zr40", "bonds_angstrom": {"O46": 1.98, "O50": 2.056, "O114": 2.105, "O198": 2.179, "O209": 2.267, "O207": 2.398}, "iao_charge": 1.75, "iao_charge_in_the_clean_stack": 1.73}, {"atom": "Zr20", "bonds_angstrom": {"O106": 2.019, "O80": 2.079, "O69": 2.111, "O91": 2.164, "O195": 2.193, "O109": 2.205, "O50": 2.613}, "iao_charge": 1.6, "iao_charge_in_the_clean_stack": 1.61}, {"atom": "Zr1", "bonds_angstrom": {"O224": 1.958, "O210": 2.029, "O215": 2.073, "O43": 2.112, "O47": 2.125}, "iao_charge": 1.65, "iao_charge_in_the_clean_stack": 1.63}, {"atom": "O79", "bonds_angstrom": {"Zr3": 2.044, "Zr35": 2.157, "Zr6": 2.213}, "bond_angles_degrees": [99.6, 121.1, 128.8], "iao_charge": -0.82, "iao_charge_in_the_clean_stack": -0.76}, {"atom": "Zr3", "bonds_angstrom": {"O78": 1.959, "O79": 2.044, "O80": 2.054, "O114": 2.18, "O210": 2.228, "O109": 2.34}, "iao_charge": 1.62, "iao_charge_in_the_clean_stack": 1.6}, {"atom": "O120", "bonds_angstrom": {"Zr35": 2.096, "Zr38": 2.1, "Zr2": 2.124}, "bond_angles_degrees": [100.2, 116.3, 140.7], "iao_charge": -0.8, "iao_charge_in_the_clean_stack": -0.81}, {"atom": "Zr6", "bonds_angstrom": {"O107": 2.033, "O119": 2.072, "O98": 2.139, "O171": 2.185, "O79": 2.213, "O77": 2.219, "O191": 2.34}, "iao_charge": 1.61, "iao_charge_in_the_clean_stack": 1.64}], "distances_across_the_defect_angstrom": {"Zr24–Zr20": 3.4, "Zr40–Zr20": 4.35, "Zr24–Zr40": 4.94}, "new_bonds_angstrom": {"Zr3–O210": 2.23, "Zr6–O79": 2.21, "Zr9–O64": 2.5, "Zr12–O74": 2.68, "Zr14–O171": 2.29, "Zr20–O80": 2.08, "Zr24–O161": 2.53, "Zr35–O120": 2.1, "Zr36–O179": 2.23, "Zr40–O209": 2.27}, "broken_bonds_angstrom": {"Zr1–O79": 3.11, "Zr3–O120": 3.32, "Zr6–O80": 3.74, "Zr9–O204": 3.26, "Zr11–O69": 3.4, "Zr12–O194": 3.23, "Zr17–O78": 3.49, "Zr35–O43": 3.23, "Zr36–O162": 3.58}, "largest_move_of_a_host_atom_angstrom": {"within 5 Å": 1.66, "beyond": 1.02}, "included_correction_for_periodic_images_eV": 0.21}], "hydrogen's_vibrations_in_r²SCAN": {"charge": "+3", "stretches_with_only_that_bond's_atoms_moving_per_cm": [{"bond": "O50–H226", "length_angstrom": 0.971, "with_H": {"harmonic": 3690, "anharmonic_fundamental": 3524}, "with_D": {"harmonic": 2686, "anharmonic_fundamental": 2597}}], "harmonic_modes_of_its_H_with_all_other_atoms_held_per_cm": [645, 875, 3584], "their_zero_point_energy_eV": {"H": 0.316, "D": 0.224}}, "higher_forms_with_the_passivant": {"charge +3": {"HSE06": [{"eV_higher": 0.51, "net_spin_moment_mu_B": 0, "new_bonds_angstrom": {"Zr6–O79": 2.28, "Zr8–O71": 2.46, "Zr9–O100": 2.8, "Zr10–O210": 2.27, "Zr10–O219": 2.71, "Zr12–O74": 2.71, "Zr14–O171": 2.43, "Zr19–O76": 2.43, "Zr20–O80": 2.13, "Zr23–O215": 2.4, "Zr33–O91": 2.25, "Zr35–O120": 2.24, "Zr38–O103": 2.77, "Zr39–O105": 2.33, "Zr40–O195": 2.13, "Zr40–O209": 2.26, "O195–H226": 0.98}, "broken_bonds_angstrom": {"Zr1–O79": 2.91, "Zr6–O80": 3.3, "Zr7–O184": 2.88, "Zr8–O91": 3.96, "Zr9–O204": 3.29, "Zr10–O195": 5.62, "Zr11–O69": 3.78, "Zr12–O194": 3.38, "Zr17–O78": 3.11, "Zr20–O195": 3.74, "Zr28–O89": 3.19, "Zr33–O195": 5.89, "Zr35–O43": 3.32}}], "r²SCAN": [{"eV_higher": 0.49, "net_spin_moment_mu_B": 0, "new_bonds_angstrom": {"Zr6–O79": 2.28, "Zr8–O71": 2.48, "Zr9–O100": 2.71, "Zr10–O210": 2.29, "Zr10–O219": 2.62, "Zr12–O74": 2.76, "Zr14–O171": 2.4, "Zr19–O76": 2.45, "Zr20–O80": 2.14, "Zr23–O215": 2.37, "Zr33–O91": 2.25, "Zr35–O120": 2.22, "Zr38–O73": 2.71, "Zr38–O103": 2.63, "Zr40–O195": 2.14, "Zr40–O209": 2.25, "O195–H226": 0.99}, "broken_bonds_angstrom": {"Zr1–O79": 2.85, "Zr6–O80": 3.26, "Zr8–O91": 3.95, "Zr9–O204": 3.25, "Zr10–O195": 5.68, "Zr11–O69": 3.7, "Zr12–O194": 3.33, "Zr17–O78": 3.06, "Zr20–O195": 3.75, "Zr28–O89": 3.16, "Zr33–O195": 5.9, "Zr38–O109": 2.91}}, {"eV_higher": 0.52, "net_spin_moment_mu_B": 0, "new_bonds_angstrom": {"Zr6–O79": 2.41, "Zr9–O100": 2.76, "Zr10–O210": 2.17, "Zr12–O74": 2.73, "Zr14–O171": 2.32, "Zr20–O80": 2.29, "Zr23–O215": 2.37, "Zr33–O91": 2.17, "Zr35–O120": 2.25, "Zr38–O73": 2.61, "Zr38–O103": 2.59, "Zr40–O98": 2.25, "Zr40–O164": 2.2, "Zr40–O209": 2.17, "O50–H226": 1.37, "O195–H226": 1.05}, "broken_bonds_angstrom": {"Zr8–O91": 3.96, "Zr9–O204": 3.19, "Zr10–O195": 4.13, "Zr11–O69": 3.73, "Zr12–O194": 3.39, "Zr20–O50": 3.26, "Zr28–O89": 3.12, "Zr33–O195": 4.5, "Zr38–O109": 3.0, "Zr40–O114": 3.86, "Zr40–O207": 3.68}}, {"eV_higher": 0.7, "net_spin_moment_mu_B": 0, "new_bonds_angstrom": {"Zr3–O210": 2.27, "Zr6–O79": 2.17, "Zr9–O64": 2.71, "Zr9–O100": 2.79, "Zr12–O74": 2.81, "Zr14–O171": 2.3, "Zr20–O80": 2.09, "Zr24–O161": 2.49, "Zr35–O120": 2.1, "Zr36–O179": 2.18, "Zr40–O209": 2.15, "O50–H226": 0.97}, "broken_bonds_angstrom": {"Zr1–O79": 3.06, "Zr3–O120": 3.26, "Zr6–O80": 3.62, "Zr9–O204": 3.19, "Zr11–O69": 3.23, "Zr12–O194": 3.09, "Zr17–O78": 3.39, "Zr36–O162": 3.58}}, {"eV_higher": 0.86, "net_spin_moment_mu_B": 0, "new_bonds_angstrom": {"Zr3–O210": 2.28, "Zr6–O79": 2.18, "Zr9–O64": 2.64, "Zr9–O100": 2.75, "Zr12–O74": 2.74, "Zr14–O171": 2.28, "Zr20–O80": 2.14, "Zr24–O77": 2.81, "Zr24–O161": 2.33, "Zr35–O120": 2.12, "Zr36–O179": 2.23, "Zr40–O209": 2.3, "O72–H226": 0.97}, "broken_bonds_angstrom": {"Zr1–O79": 3.03, "Zr3–O120": 3.1, "Zr6–O80": 3.45, "Zr9–O204": 3.22, "Zr11–O69": 3.28, "Zr12–O194": 3.19, "Zr17–O78": 3.36, "Zr36–O162": 3.77}}, {"eV_higher": 0.89, "net_spin_moment_mu_B": 0, "new_bonds_angstrom": {"Zr3–O210": 2.24, "Zr6–O79": 2.18, "Zr9–O64": 2.56, "Zr9–O100": 2.63, "Zr12–O74": 2.71, "Zr14–O171": 2.25, "Zr20–O80": 2.12, "Zr24–O77": 2.53, "Zr24–O161": 2.35, "Zr35–O120": 2.1, "Zr36–O179": 2.22, "Zr40–O209": 2.28, "O162–H226": 0.98}, "broken_bonds_angstrom": {"Zr1–O79": 3.02, "Zr3–O120": 3.29, "Zr6–O80": 3.48, "Zr9–O204": 3.25, "Zr11–O69": 3.3, "Zr12–O194": 3.13, "Zr17–O78": 3.62, "Zr25–O114": 3.18, "Zr36–O162": 3.56}}, {"eV_higher": 1.17, "net_spin_moment_mu_B": 0, "new_bonds_angstrom": {"Zr3–O210": 2.33, "Zr6–O79": 2.2, "Zr9–O64": 2.63, "Zr9–O100": 2.71, "Zr12–O74": 2.72, "Zr14–O171": 2.28, "Zr20–O80": 2.09, "Zr24–O161": 2.55, "Zr35–O120": 2.11, "Zr36–O179": 2.2, "Zr40–O209": 2.29, "O46–H226": 1.01}, "broken_bonds_angstrom": {"Zr1–O79": 3.05, "Zr3–O120": 3.1, "Zr6–O80": 3.66, "Zr9–O204": 3.23, "Zr11–O69": 3.31, "Zr12–O194": 3.16, "Zr17–O78": 3.38, "Zr36–O162": 3.54}}, {"eV_higher": 1.27, "net_spin_moment_mu_B": 0, "new_bonds_angstrom": {"Zr3–O210": 2.33, "Zr6–O79": 2.19, "Zr9–O64": 2.69, "Zr9–O100": 2.74, "Zr12–O74": 2.73, "Zr14–O171": 2.28, "Zr20–O80": 2.24, "Zr24–O161": 2.28, "Zr35–O120": 2.14, "Zr36–O179": 2.2, "Zr40–O209": 2.27, "O80–H226": 1.0}, "broken_bonds_angstrom": {"Zr1–O79": 3.05, "Zr6–O80": 3.63, "Zr9–O204": 3.21, "Zr11–O69": 3.27, "Zr12–O194": 3.2, "Zr17–O78": 3.21, "Zr36–O162": 3.7}}, {"eV_higher": 1.97, "net_spin_moment_mu_B": 0, "new_bonds_angstrom": {"Zr14–O171": 2.53, "Zr40–O209": 2.12, "O50–H226": 0.97}, "broken_bonds_angstrom": {"Zr3–O114": 3.09, "Zr10–O220": 2.97, "Zr17–O78": 3.13, "Zr33–O195": 3.01}}, {"eV_higher": 2.17, "net_spin_moment_mu_B": 0, "new_bonds_angstrom": {"Zr14–O171": 2.55, "Zr40–O209": 2.09, "O50–H226": 0.97}, "broken_bonds_angstrom": {"Zr3–O114": 3.2, "Zr10–O220": 2.94, "Zr17–O78": 3.13, "Zr33–O195": 2.92, "Zr40–O50": 2.99}}]}, "charge +2": {"r²SCAN": [{"eV_higher": 0.94, "net_spin_moment_mu_B": 1, "new_bonds_angstrom": {"Zr14–O171": 2.53, "Zr40–O209": 2.14, "O50–H226": 0.97}, "broken_bonds_angstrom": {"Zr3–O114": 3.01, "Zr17–O78": 3.04}}, {"eV_higher": 1.02, "net_spin_moment_mu_B": 1, "new_bonds_angstrom": {"Zr14–O171": 2.46, "Zr40–O209": 2.13, "O50–H226": 0.97}, "broken_bonds_angstrom": {"Zr3–O114": 3.12, "Zr10–O220": 2.93, "Zr17–O78": 3.15, "Zr33–O195": 2.97}}]}, "charge +1": {"r²SCAN": [{"eV_higher": 1.93, "net_spin_moment_mu_B": 0, "new_bonds_angstrom": {"O72–H226": 0.97}}, {"eV_higher": 2.12, "net_spin_moment_mu_B": 0, "new_bonds_angstrom": {"Zr40–O162": 2.81, "O46–H226": 1.0}}, {"eV_higher": 2.43, "net_spin_moment_mu_B": 0, "new_bonds_angstrom": {"Zr14–O171": 2.62, "Zr35–O120": 2.61, "Zr36–O88": 2.42, "Zr36–O179": 2.12, "O162–H226": 0.98}, "broken_bonds_angstrom": {"Zr36–O114": 3.44, "Zr36–O162": 3.24}}, {"eV_higher": 2.61, "net_spin_moment_mu_B": 0, "new_bonds_angstrom": {"Zr14–O171": 2.52, "Zr40–O209": 2.16, "O50–H226": 0.97}, "broken_bonds_angstrom": {"Zr3–O114": 2.97, "Zr17–O78": 2.99}}, {"eV_higher": 2.66, "net_spin_moment_mu_B": 0, "new_bonds_angstrom": {"Zr14–O171": 2.43, "Zr40–O209": 2.16, "O50–H226": 0.97}, "broken_bonds_angstrom": {"Zr3–O114": 3.05, "Zr10–O220": 2.92, "Zr17–O78": 3.11, "Zr33–O195": 3.03}}]}}, "charges_tried_and_not_held_with_the_passivant": {"HSE06": {"0": "an electron lay in the stack's own empty states, wholly or in part"}, "r²SCAN": {"0": "an electron lay in the stack's own empty states, wholly or in part"}}, "run_times": ["r²SCAN relaxation in our DFT code, 27 runs (225 to 226 atoms): 62 to 743 s each on 16 vCPUs (AMD EPYC, Intel Xeon).", "search of the defect's forms with the learned potential PET-MAD, 6 runs (224 to 226 atoms): 128 to 229 s each on 16 vCPUs (AMD EPYC, Intel Xeon).", "r²SCAN single point with a search for lower states in our DFT code, 4 runs (225 to 226 atoms): 148 to 387 s each on 16 vCPUs (AMD EPYC, Intel Xeon).", "r²SCAN rough single points on the proposed forms in our DFT code, 10 runs (224 to 226 atoms): 44 to 247 s each on 16 vCPUs (AMD EPYC, Intel Xeon, Intel Xeon 6975P-C, Intel Xeon Platinum 8488C).", "r²SCAN relaxation in our DFT code, 41 runs (224 to 225 atoms): 12 to 78 s each on one H100.", "relaxations with a learned potential, and not DFT, 19 runs (224 to 226 atoms): 4 to 17 s each on one shared H100.", "r²SCAN single point with a search for lower states in our DFT code, 8 runs (224 to 225 atoms): 13 to 20 s each on one H100.", "HSE06 relaxation in our DFT code, 6 runs (225 to 226 atoms): 339 to 5,055 s each on 16 vCPUs (AMD EPYC, AMD EPYC 9755, Intel Xeon).", "HSE06 single point with a search for lower states in our DFT code, 4 runs (225 to 226 atoms): 636 to 1,954 s each on 32 vCPUs (AMD EPYC, AMD EPYC 9755, Intel Xeon).", "HSE06 relaxation in our DFT code, 10 runs (224 to 226 atoms): 19 to 61 s each on one H100.", "HSE06 single point with a search for lower states in our DFT code, 7 runs (224 to 225 atoms): 37 to 44 s each on one H100.", "HISS single point with a search for lower states in our DFT code, 6 runs (224 to 225 atoms): 50 to 66 s each on one H100.", "HISS single point with a search for lower states in our DFT code (225 atoms): 663 s on 32 vCPUs (AMD EPYC).", "TASK single point with a search for lower states in our DFT code, 6 runs (224 to 225 atoms): 13 to 22 s each on one H100.", "TASK single point with a search for lower states in our DFT code (225 atoms): 143 s on 16 vCPUs (AMD EPYC).", "r²SCAN displacements of hydrogen in our DFT code (225 atoms): 712 s on 16 vCPUs (AMD EPYC 9755)."]}